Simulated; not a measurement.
{"formula": "MgFeSi4O10", "space_group": "P4/ncc", "property": "band gap and magnetic moments under pressure", "method": {"name": "r²SCAN+U (U = 2.5 eV on Fe), from cells of slightly less and more volume with the shape and atoms relaxed, at 0 K", "program": "dft", "known_error": "In our tests of r²SCAN on nine mostly stiff crystals without moments, the gap's dE/d ln V was on average 1.0 eV from the measured one and its dE/dP 7 meV per GPa, though a soft crystal's error per GPa can be many times that, and those tests say nothing of a magnet's slopes."}, "notes": ["The remaining notes are on the crystal's structure and ground state.", "In our tests on oxides, the gap in r²SCAN with a U missed measured ones by 0.5 eV on average, and was about as often too wide as too narrow.", "r²SCAN+U can choose the wrong magnetic order, or give one to a crystal that really has none."], "caution": "Some of these results are doubtful; see the notes after them.", "structure": {"origin_choice": 2, "cell": {"a": 7.238, "c": 14.751}, "sites": [["Mg", "4b", 0.75, 0.25, 0], ["Fe", "4c", 0.25, 0.25, 0.0675], ["Si", "16g", 0.0107, 0.5895, 0.1446], ["O", "8f", 0.5591, 0.4409, 0.25], ["O", "16g", 0.0004, 0.1902, 0.8753], ["O", "16g", 0.0184, 0.6647, 0.4252]], "relaxed_in": "r²SCAN+U (U = 2.5 eV on Fe)", "starting_structure": "a calculated one from the Materials Project"}, "values": {"gap_slope_with_pressure_meV_per_GPa": 0.3, "gap_slope_with_log_volume_eV": -0.03, "least_direct_gap_slope_with_log_volume_eV": -0.03, "log_moment_slope_with_log_volume": -0.02, "hydrostatic_bulk_modulus_GPa": 117}, "ground_state": {"method": "r²SCAN+U", "program": "dft", "energy_above_hull_meV_per_atom": 60, "band_gap_eV": 3.73, "magnetic_order": "ferromagnetic", "kind_of_order_is_decided_in_this_method": false}, "notes_on_the_results": {"notes": ["With 2% less and more volume (steps of 0.02 in ln V), and the shape and atoms relaxed, in the same magnetic order, the pressure changes by +2.46 and −2.21 GPa, which is a bulk modulus of 117 GPa. Each 1% of volume changes a by 0.27% and c by 0.46%.", "The r²SCAN+U gap changes by 0 meV when squeezed and by −1 meV when stretched, so dE/d ln V is −0.03 eV and dE/dP is 0.3 meV per GPa.", "The gap stays direct, so the least direct gap has nearly the same slope.", "The integral of the spin density's size, which is 0.26 μB per atom, changes by +0.04% when squeezed and by −0.04% when stretched, so d ln m/d ln V is −0.02. The net moment doesn't change.", "Its elastic constants didn't settle whether the structure is mechanically stable, and these results are for it with its symmetry kept.", "A slope of under 1 eV in the volume is within the method's error, so even its sign is unsure.", "The remaining notes are on the crystal's structure and ground state.", "The magnetic order is undecided, since the lowest states are too close to rank with confidence."]}, "run_times": {"this_property": ["r²SCAN+U relaxation in a fixed cell, 5 runs (64 atoms, 75 k-points, spin-polarised): from 42 s (4 steps) to 2.4 min (3 steps) on 16 vCPUs, summing to 5.9 min.", "r²SCAN+U single point with band energies, 3 runs (64 atoms, 75 k-points, bands at 18 k-points, spin-polarised): 25 to 56 s each on 16 vCPUs, summing to 2.3 min.", "Together these used 2.2 vCPU-hours."]}}